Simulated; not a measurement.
{"formula": "CuGaO2", "space_group": "R-3m", "property": "relaxed structure and ground state", "method": {"name": "AM05", "program": "VASP 6.6.1", "in_general": "The crystal is relaxed with density functional theory in VASP, a plane-wave PAW code, using AM05, a GGA functional, with spin. DFT starts from a learned potential's guess (PET-MAD or PET-OMat) where that lies near the starting structure, and from the starting structure too where the guess goes far. A few collinear magnetic orders are tried wherever a moment survives, and the relaxation keeps the starting symmetry unless such an order lowers it. All this is at 0 K, for perfectly ordered crystals, without zero-point energy, spin–orbit coupling, a Hubbard U or long-range dispersion forces. VASP gives the energies, forces and stresses, and our own optimiser moves the atoms and the cell, with the stress corrected for the finite cutoff."}, "structure": {"cell": {"a": 2.978, "c": 17.134}, "sites": [["Cu", "3a", 0, 0, 0], ["Ga", "3b", 0, 0, 0.5], ["O", "6c", 0, 0, 0.1077]], "relaxed_in": "AM05", "starting_structure": "a calculated one from the Materials Project", "before_relaxation": {"space_group": "R-3m", "cell": {"a": 2.971, "c": 17.187}, "sites": [["Cu", "3a", 0, 0, 0], ["Ga", "3b", 0, 0, 0.5], ["O", "6c", 0, 0, 0.1078]]}}, "values": {"volume_Å3_per_atom": 10.97, "density_g_per_cm3": 6.26, "band_gap_eV": 0.96, "least_direct_gap_eV": 1.68, "magnetic_order": "none"}, "notes_on_the_results": {"notes": ["Relaxed CuGaO₂: space group R-3m, 4 atoms in the primitive cell, 10.97 Å³ per atom, 6.26 g/cm³", "Neighbours: Cu has 2 O at 1.85 Å (180° apart). Ga has 6 O at 1.99 Å [GaO₆ octahedron, angles 83 to 97°]. O has 1 Cu at 1.85 Å and 3 Ga at 1.99 Å. The shortest Cu–Cu distance is 2.98 Å, Ga–Ga 2.98 Å and Cu–Ga 3.33 Å.", "Elemental O couldn't be calculated in AM05, so there is no formation energy.", "Magnetism: no moments. No lower state came from starting with parallel or opposed spins.", "Band gap (AM05): 0.96 eV, indirect, from a point near k = (0.11, 0.44, 1) to Γ. The least direct gap is 1.68 eV, at Γ. Here k is in the reciprocal axes of the conventional cell."]}, "run_times": {"this_calculation": ["The learned potential PET-MAD, first guess at the structure, which DFT may not use (4 atoms): 10 s on 4 vCPUs (AMD EPYC).", "VASP, AM05 single point, 5 runs: from 9 s (4 atoms, 108 k-points, spin-polarised, light settings) to 34 s (8 atoms, 128 k-points, spin-polarised, light settings) on 16 vCPUs, summing to 85 s.", "The learned potential PET-OMat, finite-difference Hessian to precondition DFT's relaxation (4 atoms): 11 s on 4 vCPUs (AMD EPYC).", "VASP, AM05 relaxation (4 atoms, 256 k-points, 3 steps): 33 s on 16 vCPUs (Intel Xeon).", "VASP, AM05 single point with band energies (4 atoms, 500 k-points, bands at 341 k-points): 23 s on 16 vCPUs (Intel Xeon).", "Together these used 39 vCPU-minutes."]}}